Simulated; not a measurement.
{"formula": "HfMo2O8", "space_group": "C2/c", "property": "point defect", "of": {"defect": "C on O's site", "site": ["O", "8f", 0.1534, 0.1644, 0.9381]}, "method": {"name": "r²SCAN supercell at one k-point, searched from several starting structures in PBEsol, corrected for its size, and set against HSE06's band edges", "program": "VASP 6.6.1, with our DFT code for the band edges and the permittivity, and pydefect 0.10.1 for the correction", "known_error": "Twenty-four acceptors' levels were 0.26 eV from measured ones on average, and mostly too deep; formation energies were 0.5 eV off for Schottky and Frenkel pairs, nearly all in halides, and a like calculation of neutral oxygen vacancies was 0.8 eV off."}, "notes": ["The remaining notes are on the crystal's structure and ground state.", "In a wide-gap oxide of Ti, V, Nb, Ta, Mo or W, the gap in r²SCAN is typically 0 to 15% below the measured edge of absorption, by our tests."], "caution": "Some of these results are doubtful; see the notes after them.", "structure": {"cell": {"a": 11.453, "b": 7.882, "c": 7.444, "beta": 122.28}, "sites": [["Hf", "4e", 0, 0.0192, 0.25], ["Mo", "8f", 0.2179, 0.278, 0.7577], ["O", "8f", 0.0931, 0.1127, 0.58], ["O", "8f", 0.1333, 0.4629, 0.6639], ["O", "8f", 0.1451, 0.2034, 0.2873], ["O", "8f", 0.1534, 0.1644, 0.9381]], "relaxed_in": "r²SCAN", "starting_structure": "a calculated one from the Materials Project"}, "values": {"host_band_gap_eV": 4.38, "stable_charges": [4, 3, 2, 1, 0], "further_charges_may_be_stable": true, "transition_levels": [{"charges": "+4/+3", "above_valence_band_eV": 2.26, "below_conduction_band_eV": 2.11}, {"charges": "+3/+2", "above_valence_band_eV": 2.57, "below_conduction_band_eV": 1.81}, {"charges": "+2/+1", "above_valence_band_eV": 2.91, "below_conduction_band_eV": 1.47}, {"charges": "+1/0", "above_valence_band_eV": 3.42, "below_conduction_band_eV": 0.95}], "formation_energy_with_fermi_level_at_valence_band_top_eV": {"+4": -4.24, "+3": -1.98, "+2": 0.59, "+1": 3.5, "0": 6.92}, "formation_energy_with_fermi_level_in_mid_gap_eV": null, "growth_for_these_energies": {"favours_the_defect": "most", "chemical_potentials_from_elements_at_0_K_eV": {"C": -1.05, "O": -1.52}, "in_equilibrium_with": ["solid HfO₂ from the Materials Project", "solid CO₂ from the Materials Project", "solid Mo₉O₂₆ from the Materials Project"]}, "unpaired_electrons": {"+4": 0, "+3": 1, "+2": 0, "+1": 1, "0": 0}, "capture_of_a_carrier": {"charge_before": 3, "captures": "hole", "zero_phonon_line_eV": 2.26, "relaxation_energy_eV": 1.19, "mean_phonon_energy_meV": null, "huang_rhys_factor": null, "classical_barrier_to_nonradiative_capture_eV": null, "emission_peak_if_radiative_eV": 1.08, "emission_width_at_300_K_eV": 0.8}}, "ground_state": {"method": "r²SCAN", "program": "our DFT code", "energy_above_hull_meV_per_atom": 0, "magnetic_order": "none"}, "notes_on_the_results": {"notes": ["Charges from +4 to −2 were calculated, in a supercell of 88 atoms whose images lie 10.8 Å apart. There, at one mean-value k-point, away from Γ, VASP relaxed 22 defect structures with PBEsol, and then, with r²SCAN, the best at each charge that the defect held. A relaxation stops, often at its first step in the second functional, once it is predicted to gain under 4 meV more in the first or 8 meV in the second, and that gain is counted. One that runs out of steps may have up to 50 meV left. The size correction (after Kumagai and Oba) uses a static permittivity of 10.8 to 15.3 by axis. Of three sites it is on the one that is lowest at a charge of −2, by 0.09 and 0.31 eV in PBEsol. Its other charges were started only there, and on another site its levels may differ. Of the four sites that O has, only three were calculated.", "Aligned by the mean electrostatic potential, HSE06's valence-band top lies 0.68 eV below r²SCAN's, and its conduction-band bottom 0.38 eV above r²SCAN's, whose gap is 3.31 eV with the supercell's settings. These values leave out spin–orbit coupling, which hardly changes the ground state's gap. Unless it is said below, a deep level stays put while those edges move, so its depth changes by that edge's shift.", "At a charge of −2, it has 2 Mo at 1.90 to 1.97 Å, 1 Hf at 2.18 Å and 2 O at 2.37 to 2.57 Å, where O had 2 Mo at 1.99 to 2.05 Å, 1 Hf at 2.12 Å and 2 O at 2.32 to 2.41 Å. At a charge of 0, it has 1 O at 1.41 Å and 2 Mo at 1.95 to 2.01 Å, where O had 2 Mo at 1.99 to 2.05 Å, 1 Hf at 2.12 Å and 2 O at 2.32 to 2.41 Å (of which 1 Hf is now 3.40 Å away and 1 O is now 2.98 Å away), and lies 1.2 Å off the site. At a charge of +1, with one unpaired electron and 85% of the atoms' spin on one C, two O and one Mo, it has 1 O at 1.32 Å and 2 Mo at 2.06 to 2.14 Å, where O had 2 Mo at 1.99 to 2.05 Å, 1 Hf at 2.12 Å and 2 O at 2.32 to 2.41 Å (of which 1 Hf is now 3.53 Å away and 1 O is now 3.06 Å away), and lies 1.3 Å off the site, and one Mo atom has moved 0.8 Å away from the defect's site. At a charge of +2, it has 1 O at 1.26 Å and 1 Mo at 2.21 Å, where O had 2 Mo at 1.99 to 2.05 Å, 1 Hf at 2.12 Å and 2 O at 2.32 to 2.41 Å (of which 1 Hf is now 3.51 Å away, 1 Mo is now 2.23 Å away and 1 O is now 3.08 Å away), and lies 1.2 Å off the site, and one Mo atom has moved 1.0 Å away from the defect's site. At a charge of +3, with one unpaired electron and 64% of the atoms' spin on one Mo and one C, it has 1 O at 1.18 Å and 1 Mo at 2.17 Å, where O had 2 Mo at 1.99 to 2.05 Å, 1 Hf at 2.12 Å and 2 O at 2.32 to 2.41 Å (of which 1 Hf is now 3.32 Å away, 1 Mo is now 3.19 Å away and 1 O is now 2.72 Å away), and lies 1.1 Å off the site, and 2 Mo atoms have moved 1.0 to 1.1 Å away from the defect's site.", "At a charge of +3 the defect can capture a hole from the valence-band top, which frees 2.26 eV. The atoms then rearrange, by 19.3 amu^½ Å in mass-weighted distance, and give 1.19 eV to phonons, so the emission peaks at 1.08 eV. Of that relaxation, 0.28 eV is the correction for the cell's size, mostly for the ions' polarisation beyond it. The motion and its forces are only those within the cell. An atom moves by 1.5 Å or more, so that distance is too long if a like site lies nearer. By the forces that set off that motion, the phonons' mean energy is 93 meV, and so the Huang–Rhys factor is 13. That makes the band 0.78 eV wide at half its height in the cold, and 0.80 eV at 300 K. The two states' parabolas cross 0.24 eV up, which is the classical barrier to capture without light. Any error in HSE06's gap passes into these energies. One pair of parabolas doesn't describe so long a move, so the phonons' energy, the Huang–Rhys factor and the barrier can't be trusted. The hole is taken from its band's edge, though by this method it first traps itself in this crystal, by 0.54 eV, which would lower the zero-phonon line by as much. In our tests in GaN, this method's emission peaks were 0.15 to 0.9 eV too low.", "At a charge of −2, but for the move of the conduction-band bottom to HSE06's, electrons are bound hardly more deeply than in the perfect crystal, if at all, and may lie on the host. So that charge isn't counted. Whether a charge more negative than 0 is stable isn't known, since that turns on an energy that this method can't give.", "These numbers aren't settled, and are only for information. With the Fermi level at the valence-band top, the formation energy came out at 10.54 eV at a charge of −1 and 14.02 eV at −2. Counted from the valence-band top, the runs put the level (0/−2) at 3.55 eV. In mid-gap the formation energy came out at 4.51 eV.", "O₂ is taken as no richer than at 1000 K and 1 bar, and all else is at 0 K. With the Fermi level less than 1.06 eV above the valence-band top its energy is below zero, so it would form until it had pushed the Fermi level back.", "The size correction reaches 1.5 eV, so the energy at a charge of +4 is less sure. Its structure at a charge of +4 isn't described here, and may differ by bonds that are broken or made. No charge more positive than +4 was calculated, though it may reach one, so a level may be missing, and the formation energy too high. Only the nearest neighbours are listed, so longer bonds may be left out. In such a compound of Mo, HSE06's gap may be too wide as well as too narrow, and the levels' depths err with it. The edges' error also passes into the formation energies of charged states, and of those with a shallow or localised carrier.", "Another form of this crystal is 3 meV per atom lower, so this one may be unstable to a distortion that this supercell can't hold."]}, "run_times": {"this_property": ["Our DFT code, r²SCAN single point (22 atoms, 36 k-points): 14 s on 4 vCPUs (AMD EPYC).", "Our DFT code, HSE06 single point with band energies (22 atoms, 3×3×3 k-mesh, bands at 3 k-points): 88 s on 16 vCPUs (AMD EPYC).", "Our DFT code, r²SCAN single point with band energies (22 atoms, 75 k-points, bands at 4 k-points): 17 s on 4 vCPUs (AMD EPYC).", "Our DFT code, r²SCAN DFPT Γ-point phonons, permittivity and Born charges with their ground state (22 atoms, 36 k-points, further k-points of its own for the field's response): 57 s on 16 vCPUs (AMD EPYC).", "pydefect, finite-size charge corrections, 27 runs: 2 to 5 s each on 4 vCPUs, summing to 70 s.", "Its runs, timed or not, include those on the perfect crystal, and any on an element, but not those behind its hull of competing phases."]}}